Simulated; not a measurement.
{"formula": "La2USe5", "space_group": "Pnma", "property": "electric field gradients and quadrupole couplings", "method": {"name": "r²SCAN+rVV10", "program": "dft", "known_error": "In our tests on 74 crystals, none a known magnet or with a U, 83 quadrupole couplings lay typically 10% from the measured ones, but small ones can be far off, and in four salts with nearly degenerate d orbitals Fe's Mössbauer splittings were mostly 1.6 to 3 times too large."}, "notes": ["The gradients are for atoms at rest. Vzz is the tensor's principal value of largest size. A coupling is the size of eQVzz/h, for the isotope's tabulated quadrupole moment Q (Stone, IAEA, INDC(NDS)-0833, 2021). A site's number counts its element's sites in the structure's order.", "Spin–orbit coupling is left out, which can move the gradients at and beside U. In our tests it moved some heavy elements' by next to nothing, and Bi's in Bi₂Se₃ by over half.", "The gradients are those of the magnetic state, whose order, uneven filling of the orbitals or slight distortion can give a site a gradient or an asymmetry that the structure's symmetry forbids. Where it makes a site's atoms differ, the largest is given. An NQR line leaves out the hyperfine field of that order, which would split it.", "The remaining notes are on the crystal's structure and ground state.", "A partly filled 5f shell has several states in r²SCAN, and a calculation can end in one that is up to 0.1 eV per atom above the lowest, with another gap and another ranking of the magnetic orders.", "The ground state's moments on uranium are the spins alone, without the orbital moments that spin–orbit coupling brings. The real moments on uranium, and their order, may be quite different, or they may vanish.", "r²SCAN puts the filled 5f levels of uranium too high and the empty ones too low, so the real gap may be much wider than r²SCAN's.", "The ground state's band edges weren't searched for again with spin–orbit coupling, so its gap with that may be too wide. The ground state's two gaps alone don't show whether spin–orbit coupling has inverted the bands.", "With spin–orbit coupling a gap in r²SCAN+rVV10 is usually too narrow, unless the bands are inverted, so it needn't be nearer the real one than the gap without.", "r²SCAN+rVV10 can choose the wrong magnetic order, or give one to a crystal that really has none."], "caution": "The crystal's structure or ground state is in some doubt; see the notes after the results.", "values": {"sites": {"La": {"Vzz_1e21_V_per_m2": 6.8, "asymmetry": 0.24, "Vzz_axis": "at 52° to its shortest bond (to Se)", "isotope": "139La", "quadrupole_coupling_size_MHz": 33.9, "highest_NQR_line_MHz": 7.21}, "U": {"Vzz_1e21_V_per_m2": null}, "Se1": {"Vzz_1e21_V_per_m2": -3.14, "asymmetry": 0.34}, "Se2": {"Vzz_1e21_V_per_m2": -4.65, "asymmetry": 0.19}, "Se3": {"Vzz_1e21_V_per_m2": 4.42, "asymmetry": 0.21}, "Se4": {"Vzz_1e21_V_per_m2": -5.16, "asymmetry": 0.55}}}, "structure": {"cell": {"a": 12.398, "b": 8.6, "c": 7.901}, "sites": [["La", "8d", 0.176, 0.0009, 0.031], ["U", "4c", 0.0102, 0.25, 0.5733], ["Se", "4c", 0.0011, 0.25, 0.9568], ["Se", "4c", 0.1875, 0.25, 0.3362], ["Se", "4c", 0.2852, 0.25, 0.8095], ["Se", "8d", 0.0909, 0.5424, 0.6672]], "relaxed_in": "r²SCAN+rVV10", "starting_structure": "a calculated one from the Materials Project"}, "ground_state": {"method": "r²SCAN+rVV10", "program": "dft", "energy_above_hull_meV_per_atom": 0, "magnetic_order": "antiferromagnetic", "kind_of_order_is_decided_in_this_method": false}, "notes_on_the_results": {"notes": ["In 10²¹ V/m², Vzz comes out as +9.59 (asymmetry 0.79) at U. That isn't given as a value, since the f shell may be partly filled, and this calculation can't be relied on for which of its orbitals are filled.", "The remaining notes are on the crystal's structure and ground state.", "The magnetic order is undecided, since the lowest states are too close to rank with confidence.", "The gap depends on the order: in r²SCAN+rVV10 and on the same k-points, another state, with a net moment of 2.0 μB per formula unit, has a gap that is 0.11 eV narrower."]}, "run_times": {"this_property": ["r²SCAN+rVV10 single point with electric field gradients (32 atoms, 75 k-points, spin-polarised): 3.9 min on 16 vCPUs (AMD EPYC)."]}}